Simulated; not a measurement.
{"formula": "Ca4IrGa3", "space_group": "Pmm2", "property": "plasma frequency and Fermi velocity", "method": {"name": "r²SCAN", "program": "The DFT code and BoltzTraP2 26.3.1", "known_error": "In our tests on 28 metals, its plasma frequencies missed the measured ones by 13% in the median and were mostly too high, most of all in the magnets Fe and FeSn, at 1.7 and 2.6 times the measured."}, "notes": ["BoltzTraP2 interpolated the bands from 448 irreducible k-points. The sums over the Fermi surface are at 300 K, without spin–orbit coupling. The plasma frequency is Drude's, unscreened. All electrons are taken to have one mean free path λ, which isn't calculated. Correlations that make electrons heavier are left out."], "structure": {"cell": {"a": 4.306, "b": 4.272, "c": 10.95}, "sites": [["Ca", "1a", 0, 0, 0], ["Ca", "1b", 0, 0.5, 0.2996], ["Ca", "1c", 0.5, 0, 0.5254], ["Ca", "1d", 0.5, 0.5, 0.7992], ["Ir", "1a", 0, 0, 0.7116], ["Ga", "1b", 0, 0.5, 0.6012], ["Ga", "1c", 0.5, 0, 0.222], ["Ga", "1d", 0.5, 0.5, 0.0899]], "relaxed_in": "r²SCAN", "starting_structure": "a calculated one from the Alexandria database"}, "values": {"plasma_frequency_eV": 3.39, "rms_fermi_velocity_1e5_m_per_s": 4.49, "resistivity_times_mean_free_path_1e-16_ohm_m2": 20.3, "lowest_plasma_frequency_eV": 2.26, "highest_plasma_frequency_eV": 4.05, "resistivity_times_mean_free_path_along_best_axis_1e-16_ohm_m2": 14.2, "resistivity_times_mean_free_path_along_worst_axis_1e-16_ohm_m2": 40.5}, "ground_state": {"method": "r²SCAN", "program": "dft", "energy_above_hull_meV_per_atom": 37, "magnetic_order": "none"}, "notes_on_the_results": {"notes": ["The plasma frequency is 4.05 eV along a, 3.60 along b and 2.26 along c, with a root mean square of 3.39. On their own k-mesh, these sums have 0.55 states per eV and atom at the Fermi level.", "The resistivity times λ is 14.2 × 10⁻¹⁶ Ω m² along a, 19.1 along b and 40.5 along c, with a harmonic mean of 20.3."]}, "run_times": {"this_property": ["r²SCAN single point with band energies (8 atoms, 240 k-points, bands at 82 k-points): 32 s on 4 vCPUs (AMD EPYC).", "r²SCAN single point with band energies, 4 runs (8 atoms, 240 k-points): from 13 s (bands at 180 k-points) to 22 s (bands at 320 k-points) on 16 vCPUs (AMD EPYC), summing to 71 s.", "BoltzTraP2, band interpolation and Boltzmann transport, 3 runs (8 atoms, 8 bands): from 3 s (180 irreducible k-points) to 4 s (448 irreducible k-points) on 4 vCPUs (AMD EPYC), summing to 11 s.", "Together these used 22 vCPU-minutes."]}}